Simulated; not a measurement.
{"material": "amorphous Ta₀.₆Si₀.₄O₂.₃ on monolayer MoTe₂", "family": "amorphous insulators on monolayer channels", "design": {"channel": "MoTe2", "host": "Ta", "guest": "Si", "share": 0.4, "nitrogen": 0}, "what": "one cell of amorphous Ta₀.₆Si₀.₄O₂.₃", "formula": "Ta18O69Si12", "method": "Quenched from the melt with the learned potential PET-MAD, which also gave the vibrations, and relaxed with its cell in r²SCAN (our DFT code). The gap with vibrations is from one snapshot, so its difference from the gap at rest is noisy. A gap is at Γ. It passes over one filled level for every 20 anions, and up to as many empty ones that are spread over fewer than ten atoms. The optical permittivity is from r²SCAN in VASP.", "check_against_measurements": {"summary": "This method failed its check, against 20 barriers for holes by photoemission on MoS₂ and WS₂ of one or more layers. A change of insulator was 1.31 eV off (root mean square), where 0.5 was allowed and predicting no change gives 1.28. The values were 1.0 eV off, and the worst, one each of TiO₂ and ZnO, 2.5 eV. Three changes of channel on silica were 0.95 eV off, against 0.57. Six conduction edges by internal photoemission were from 0.4 eV too low to 1.4 eV too high. These figures are from before hydrogen was tethered to the anions in the melt. The channel's gap, which the barrier for electrons subtracts, is unchecked, as are the density, the permittivity and the bonds.", "properties": {}}, "caveats": ["By our own rule, a cell is partly crystallised if its cations' strongest Bragg peak is over half a perfect crystal's. Glassy ones have 0.15 to 0.4 of it, and some lie between.", "The hybrid's gaps of these glasses can miss those of real films by about 2 eV either way. Silica's is 9.9 eV against a measured 8.9 (Afanas'ev and Stesmans, 2000)."], "quench_ps": 13.8, "partly_crystallised": false, "density_g_cm3": 4.964, "optical_permittivity_zz": 3.096, "gap_ev": {"r2scan": 4.157, "hse06": 5.195, "dielectric_dependent_pbe0": 6.664, "dielectric_dependent_pbe0_with_vibrations": 6.324}, "cations": {"Si": {"anions_around": 4.0, "median_bond_angstrom": 1.62}, "Ta": {"anions_around": 5.389, "median_bond_angstrom": 1.93}}, "largest_force_left_ev_angstrom": 0.037, "structure_from_learned_potential": {"lattice_angstrom": [[11.606, 0.0, 0.0], [0.0, 11.606, 0.0], [0.0, 0.0, 11.606]], "sites_fractional": [["O", 0.3701, 0.8001, 0.5062], ["O", 0.2741, 0.6852, 0.6941], ["O", 0.4358, 0.7538, 0.9877], ["Si", 0.0363, 0.396, 0.9499], ["Si", 0.6678, 0.4224, 0.3262], ["O", 0.9354, 0.739, 0.4132], ["Ta", 0.5559, 0.0367, 0.6506], ["Si", 0.8964, 0.0065, 0.1938], ["O", 0.6053, 0.5078, 0.4144], ["O", 0.4555, 0.0695, 0.7677], ["Ta", 0.3406, 0.5757, 0.2422], ["O", 0.3886, 0.5768, 0.405], ["O", 0.1568, 0.3827, 0.8821], ["Si", 0.5137, 0.2658, 0.1698], ["O", 0.9547, 0.3387, 0.2343], ["O", 0.9637, 0.5105, 0.386], ["O", 0.7666, 0.0388, 0.2397], ["O", 0.7828, 0.6109, 0.5506], ["O", 0.1136, 0.3092, 0.6746], ["O", 0.1894, 0.8092, 0.0672], ["Ta", 0.2902, 0.0002, 0.7913], ["Ta", 0.1188, 0.7394, 0.7534], ["O", 0.0379, 0.5058, 0.0358], ["O", 0.7947, 0.2039, 0.8479], ["O", 0.7067, 0.0873, 0.6751], ["O", 0.4953, 0.1199, 0.5248], ["O", 0.2661, 0.2253, 0.3956], ["O", 0.5818, 0.323, 0.2787], ["Ta", 0.6238, 0.5066, 0.0759], ["O", 0.5292, 0.3566, 0.06], ["Ta", 0.7711, 0.3667, 0.8211], ["O", 0.4309, 0.9368, 0.184], ["Si", 0.5182, 0.6145, 0.4372], ["O", 0.9726, 0.1195, 0.1787], ["Si", 0.9394, 0.7759, 0.2806], ["Ta", 0.4244, 0.8603, 0.3556], ["Ta", 0.3313, 0.1266, 0.5106], ["O", 0.0134, 0.2802, 0.0257], ["O", 0.601, 0.3326, 0.807], ["Ta", 0.9444, 0.6106, 0.5169], ["O", 0.9294, 0.4021, 0.8577], ["O", 0.2325, 0.5943, 0.1229], ["Ta", 0.6116, 0.9984, 0.2036], ["Ta", 0.2483, 0.2954, 0.7723], ["Si", 0.2685, 0.2875, 0.2703], ["Ta", 0.9658, 0.3157, 0.6171], ["O", 0.535, 0.6366, 0.5812], ["O", 0.7574, 0.8226, 0.8961], ["O", 0.545, 0.7349, 0.3756], ["O", 0.6455, 0.6651, 0.0138], ["O", 0.4962, 0.5387, 0.9409], ["O", 0.6474, 0.8842, 0.102], ["O", 0.2761, 0.0216, 0.6209], ["O", 0.9619, 0.9155, 0.2766], ["O", 0.9711, 0.4797, 0.6124], ["O", 0.9617, 0.7823, 0.7863], ["Ta", 0.34, 0.8583, 0.0681], ["Si", 0.5313, 0.6757, 0.9248], ["O", 0.7254, 0.5418, 0.7709], ["O", 0.0578, 0.6866, 0.6062], ["Ta", 0.467, 0.3793, 0.8776], ["O", 0.8041, 0.3483, 0.6658], ["O", 0.1588, 0.2449, 0.1975], ["O", 0.5496, 0.8831, 0.6207], ["O", 0.3427, 0.7528, 0.2506], ["O", 0.7259, 0.4365, 0.9783], ["O", 0.567, 0.9521, 0.351], ["O", 0.3683, 0.2609, 0.9047], ["O", 0.3202, 0.2422, 0.6289], ["O", 0.7825, 0.3692, 0.3811], ["O", 0.382, 0.2437, 0.2009], ["O", 0.341, 0.9946, 0.3985], ["O", 0.5699, 0.1431, 0.1378], ["O", 0.8162, 0.7543, 0.2157], ["O", 0.708, 0.4959, 0.212], ["O", 0.1319, 0.6644, 0.8929], ["O", 0.4799, 0.5494, 0.1734], ["Si", 0.8259, 0.1104, 0.7476], ["Ta", 0.6843, 0.6535, 0.6718], ["O", 0.9773, 0.2941, 0.4572], ["O", 0.3248, 0.9729, 0.9597], ["O", 0.5464, 0.6993, 0.7877], ["O", 0.9263, 0.161, 0.6672], ["Ta", 0.0894, 0.6609, 0.0612], ["O", 0.2761, 0.4262, 0.2767], ["Ta", 0.4129, 0.7562, 0.655], ["Si", 0.8416, 0.8485, 0.7894], ["O", 0.3864, 0.8619, 0.7677], ["Si", 0.026, 0.2455, 0.1589], ["O", 0.9305, 0.7151, 0.0183], ["O", 0.2107, 0.1398, 0.815], ["O", 0.8746, 0.9405, 0.0713], ["O", 0.3666, 0.4257, 0.7637], ["Si", 0.921, 0.3799, 0.3608], ["O", 0.764, 0.7936, 0.6846], ["O", 0.0388, 0.7032, 0.2143], ["O", 0.8655, 0.9846, 0.7883], ["Ta", 0.7973, 0.7982, 0.0547], ["O", 0.1658, 0.8917, 0.78]]}, "structure_after_r2scan": {"lattice_angstrom": [[11.523, -0.064, -0.036], [-0.064, 11.661, -0.094], [-0.036, -0.094, 11.698]], "sites_fractional": [["O", 0.3722, 0.8011, 0.5073], ["O", 0.275, 0.6888, 0.6944], ["O", 0.4351, 0.7543, 0.9842], ["Si", 0.036, 0.3934, 0.9524], ["Si", 0.6653, 0.424, 0.3247], ["O", 0.9377, 0.7367, 0.4116], ["Ta", 0.557, 0.0399, 0.6498], ["Si", 0.8963, 0.0047, 0.1968], ["O", 0.6049, 0.512, 0.4111], ["O", 0.4615, 0.0712, 0.7702], ["Ta", 0.3402, 0.576, 0.2428], ["O", 0.388, 0.5787, 0.4056], ["O", 0.1561, 0.3757, 0.8853], ["Si", 0.5124, 0.2656, 0.1673], ["O", 0.9465, 0.3349, 0.2347], ["O", 0.9647, 0.5085, 0.3845], ["O", 0.7666, 0.0387, 0.2417], ["O", 0.782, 0.6127, 0.5491], ["O", 0.1126, 0.3147, 0.6739], ["O", 0.1902, 0.8087, 0.0652], ["Ta", 0.2955, 0.0006, 0.7888], ["Ta", 0.1187, 0.7388, 0.7563], ["O", 0.0381, 0.5057, 0.0354], ["O", 0.7974, 0.2056, 0.8475], ["O", 0.7093, 0.0881, 0.6743], ["O", 0.496, 0.1231, 0.5246], ["O", 0.2748, 0.2255, 0.3925], ["O", 0.5765, 0.3243, 0.2788], ["Ta", 0.6234, 0.5069, 0.0753], ["O", 0.5306, 0.3561, 0.0599], ["Ta", 0.771, 0.3664, 0.82], ["O", 0.4298, 0.9351, 0.1833], ["Si", 0.5187, 0.6178, 0.4368], ["O", 0.9729, 0.1172, 0.1781], ["Si", 0.9395, 0.7766, 0.2811], ["Ta", 0.4238, 0.8588, 0.3568], ["Ta", 0.3329, 0.1247, 0.5083], ["O", 0.0101, 0.2804, 0.0285], ["O", 0.6007, 0.3296, 0.8054], ["Ta", 0.9436, 0.6105, 0.5147], ["O", 0.9295, 0.4026, 0.8596], ["O", 0.2301, 0.5946, 0.1258], ["Ta", 0.6101, 0.9987, 0.2037], ["Ta", 0.2466, 0.2929, 0.771], ["Si", 0.27, 0.2873, 0.2693], ["Ta", 0.9638, 0.3163, 0.6148], ["O", 0.5366, 0.6398, 0.5797], ["O", 0.7577, 0.8275, 0.899], ["O", 0.5464, 0.7372, 0.3762], ["O", 0.6453, 0.6652, 0.0129], ["O", 0.494, 0.5376, 0.9411], ["O", 0.6469, 0.8837, 0.1034], ["O", 0.285, 0.0183, 0.6211], ["O", 0.9605, 0.9163, 0.2813], ["O", 0.9664, 0.479, 0.6075], ["O", 0.9635, 0.7864, 0.7933], ["Ta", 0.3409, 0.8615, 0.0629], ["Si", 0.5299, 0.6737, 0.924], ["O", 0.7296, 0.5415, 0.7692], ["O", 0.0543, 0.6868, 0.6097], ["Ta", 0.4678, 0.3766, 0.8781], ["O", 0.802, 0.3458, 0.6655], ["O", 0.1544, 0.2478, 0.202], ["O", 0.5503, 0.8864, 0.6221], ["O", 0.3419, 0.7511, 0.2547], ["O", 0.7241, 0.4393, 0.9751], ["O", 0.5658, 0.954, 0.3499], ["O", 0.3682, 0.2592, 0.9043], ["O", 0.3154, 0.2387, 0.6277], ["O", 0.7786, 0.371, 0.3824], ["O", 0.3786, 0.2431, 0.1929], ["O", 0.3379, 0.9919, 0.3991], ["O", 0.5704, 0.1432, 0.139], ["O", 0.8155, 0.7535, 0.215], ["O", 0.7078, 0.4927, 0.2104], ["O", 0.1319, 0.6628, 0.8929], ["O", 0.4796, 0.5517, 0.1721], ["Si", 0.8288, 0.1118, 0.7478], ["Ta", 0.6865, 0.6526, 0.6735], ["O", 0.9741, 0.293, 0.4555], ["O", 0.3266, 0.9752, 0.9581], ["O", 0.5471, 0.6962, 0.7882], ["O", 0.9287, 0.1622, 0.6671], ["Ta", 0.0883, 0.6614, 0.0605], ["O", 0.2799, 0.4253, 0.2764], ["Ta", 0.4153, 0.7582, 0.6549], ["Si", 0.8429, 0.8518, 0.7939], ["O", 0.3918, 0.8633, 0.7698], ["Si", 0.022, 0.2449, 0.16], ["O", 0.9281, 0.7116, 0.018], ["O", 0.2101, 0.1375, 0.8096], ["O", 0.8761, 0.9355, 0.0759], ["O", 0.3668, 0.4214, 0.7644], ["Si", 0.918, 0.3786, 0.3611], ["O", 0.7654, 0.7932, 0.6893], ["O", 0.0394, 0.707, 0.2126], ["O", 0.8669, 0.9875, 0.7901], ["Ta", 0.7947, 0.795, 0.0555], ["O", 0.1704, 0.8902, 0.7803]]}, "run_times": ["r²SCAN and HSE06 on the channel in our DFT code, 2 runs (3 to 12 atoms): 17 to 235 s each on 16 vCPUs (AMD EPYC, Intel Xeon).", "melt, quench and vibrations of the glass with PET-MAD, 6 runs (99 atoms): 1,942 to 2,043 s each on 4 vCPUs (AMD EPYC).", "r²SCAN relaxation of the glass in our DFT code, 6 runs (99 atoms): 217 to 488 s each on 16 vCPUs (AMD EPYC, Intel Xeon).", "levels of the glass in our DFT code, once with HSE06 and twice with dielectric-dependent PBE0, 6 runs (99 atoms): 219 to 528 s each on 16 vCPUs (AMD EPYC, Intel Xeon).", "melt and quench of the film with PET-MAD, 16 runs (154 atoms): 1,973 to 4,379 s each on 4 vCPUs (AMD EPYC).", "relaxation of the sheet on the film with PET-MAD and D3, 16 runs (190 atoms): 399 to 1,083 s each on 4 vCPUs (AMD EPYC).", "r²SCAN+rVV10 relaxation of the stack in our DFT code, 16 runs (190 atoms): 108 to 1,097 s each on 16 vCPUs (AMD EPYC, Intel Xeon)."]}